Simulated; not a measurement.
{"formula": "ZnGaAsS", "space_group": "R3m", "property": "point defect", "of": {"defect": "Ga vacancy"}, "method": {"name": "HSE06 supercell at one k-point, with the atoms held where r²SCAN left them after a search in PBEsol, and corrected for its size", "program": "VASP 6.6.1, with our DFT code for the band gap and the permittivities, and pydefect 0.10.1 for the correction"}, "notes": ["Charges from +1 to −3 were calculated, in a supercell of 48 atoms whose images lie 10.4 Å apart. There, at one mean-value k-point, away from Γ, VASP relaxed 21 defect structures with PBEsol, and then, with r²SCAN, the best at each charge that the defect held. A relaxation stops, often at its first step in the second functional, once it is predicted to gain under 4 meV more in the first or 8 meV in the second, and that gain is counted. One that runs out of steps may have up to 50 meV left. The size correction (after Kumagai and Oba) uses a static permittivity of 10.7 to 11.1 by axis.", "At a charge of −1 or above, the vacancy's holes can bond the anions around it in many ways. So further starting structures brought those anions together, or moved one towards the empty site. The most promising new structures, if any, were also relaxed in r²SCAN, and count where it finds them clearly lower. A still lower one isn't ruled out.", "The remaining notes are on the crystal's structure and ground state.", "The gap in r²SCAN is typically 20 to 30% too narrow, by our tests."], "caution": "Some of these results are doubtful; see the notes after them.", "structure": {"cell": {"a": 3.922, "c": 19.163}, "sites": [["Zn", "3a", 0, 0, 0], ["Ga", "3a", 0, 0, 0.4974], ["As", "3a", 0, 0, 0.8732], ["S", "3a", 0, 0, 0.3748]], "relaxed_in": "r²SCAN", "starting_structure": "a calculated one, made by putting other elements into a structure from the Materials Project or the Crystallography Open Database and relaxing it with the learned potential PET-OMat"}, "values": {"host_band_gap_eV": 1.92, "stable_charges": null, "transition_levels": [{"charges": "+1/-1", "above_valence_band_eV": 0.76, "below_conduction_band_eV": 1.16}, {"charges": "-1/-2", "above_valence_band_eV": null, "below_conduction_band_eV": null}, {"charges": "-2/-3", "above_valence_band_eV": null, "below_conduction_band_eV": null}]}, "ground_state": {"method": "r²SCAN", "program": "our DFT code", "energy_above_hull_meV_per_atom": 40, "magnetic_order": "none"}, "notes_on_the_results": {"notes": ["VASP then ran HSE06 on five of the defect's structures and on the perfect cell, with the atoms held. Those are the states that were stable in r²SCAN or might become so, and the hybrid hasn't tested any other charge. The valence-band top is the perfect cell's highest level, moved by r²SCAN's step from its k-point to the true top, and the gap of 1.9 eV is HSE06's by our DFT code.", "A hybrid can put a charge's structures and spins in another order than r²SCAN does, and tends to favour bonds between anions. So any other one that r²SCAN had relaxed was to be repeated too, if by r²SCAN's differences of energy it would come within 0.2 eV of being stable in HSE06, or within 0.8 eV where it has more such bonds than r²SCAN's choice. None came so near.", "The level (+1/−1) lies 0.76 eV above the valence-band top and 1.16 eV below the conduction-band bottom. It takes more than one electron at once (negative U), and there the charge 0 lies 0.37 eV higher.", "At a charge of −3, its nearest S (at first 2.35 Å away) moves by under 0.05 Å on average, and its 3 nearest As (at first 2.41 Å away) move about 0.35 Å inwards. At a charge of −2, with one unpaired electron and 47% of the atoms' spin on one As, its nearest S (at first 2.35 Å away) moves by under 0.05 Å on average, and its 3 nearest As (at first 2.41 Å away) move by 0.2 to 0.4 Å inwards. At a charge of −1, its nearest S (at first 2.35 Å away) moves by under 0.05 Å on average, and its 3 nearest As (at first 2.41 Å away) move about 0.4 Å inwards. At a charge of +1, one As atom nearby moves 2.2 Å, into the empty site, and then has 1 S at 2.35 Å and 2 As at 2.47 Å.", "No charge more positive than +1 was calculated, though one was stable low in the gap for most such vacancies that we took further, so a level may be missing. At a charge of +1 it has in effect become As on Ga's site beside a vacancy of As. No barrier to that change was calculated, so a plain vacancy may persist, with other levels. Only the nearest neighbours are listed, so longer bonds may be left out.", "Separate calculations, on this crystal or similar ones, suggest that, at a charge of −2 or −3, the vacancy may have a lower structure than this search found, in which an atom of another element has left its own site for the empty one. So the values that this is estimated to change most aren't given, and others may be off by some tenths of an eV. The other values and notes are for the structures that were found, which may persist behind a barrier that wasn't calculated."], "on_the_method": {"known_error": "This sort of defect wasn't checked systematically, but donors' levels deeper than 0.1 eV were 0.3 eV from measured ones on average, and anion vacancies' 0.5 eV."}}, "run_times": {"this_property": ["Our DFT code, r²SCAN single point (4 atoms, 108 k-points): 7 s on 4 vCPUs (Intel Xeon).", "Our DFT code, HSE06 single point with band energies (4 atoms, 196 k-points, bands at 1 k-point): 32 s on 16 vCPUs (AMD EPYC).", "Our DFT code, r²SCAN single point with band energies (4 atoms, 256 k-points, bands at 4 k-points): 6 s on 4 vCPUs (AMD EPYC).", "Our DFT code, r²SCAN DFPT Γ-point phonons, permittivity and Born charges with their ground state (4 atoms, 256 k-points, 864-point k-mesh for the density and further k-points of its own for the field's response): 91 s on 4 vCPUs (AMD EPYC).", "pydefect, finite-size charge corrections, 27 runs: 2 to 3 s each on 4 vCPUs, summing to 66 s.", "Its runs, timed or not, include those on the perfect crystal, and the semilocal search for the defect's structures."]}}